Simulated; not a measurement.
{"formula": "BaCuSn3", "space_group": "I4mm", "property": "orbital make-up of the electronic states", "method": {"name": "r²SCAN, with Löwdin's projections of the states", "program": "our DFT code", "known_error": "In our tests on 61 crystals, our DFT code and VASP agreed within 0.05 eV on a centre and 1 point on a share nine times in ten, but another choice of orbitals often changes a share by 10 to 60% of itself, and typically moves a centre by 0.1 eV, or by 0.3 for an early metal's d and 0.7 for a metal's p."}, "notes": ["Our DFT code projects the states on free atoms' orbitals, made orthogonal by Löwdin's method, and our own script averages over energy, so counts and shares are approximate.", "A shell's centre is the mean energy of the middle 80% of its filled states, over all its element's atoms, and its marks are the means around their 10% and 90% points. Its count includes its share of the bonds, so a formally empty shell has one too.", "Energies are from the Fermi level, and states are counted down to −12 eV, or −17 for Ba 5p, Sn 5s and Sn 5p. A shell may have gaps between its marks, so its centre is a mean and needn't be a level. Weight in a distant band can pull a mark far out, and the centre too.", "Densities of states are of both spins, and are converged to about 5%, except beside narrow peaks and in dips. Those at the Fermi level are averaged over about 0.1 eV, so beside a steep edge they take in its tail.", "The rest of the states lies in shells that aren't named, such as most elements' outer s, or in no orbital, as between the atoms. Most metals' empty p shells aren't projected on, so their neighbours' counts and shares take in part of that weight.", "The empty d shell of Ba is projected on for the shares, and not for the counts.", "The d shell of Ba is wide enough to take in part of the neighbours' states, so its weight at the Fermi level can be too high.", "These states are calculated without spin–orbit coupling, which would split Ba 5p and Sn 5p."], "structure": {"cell": {"a": 4.943, "c": 11.015}, "sites": [["Ba", "2a", 0, 0, 0], ["Cu", "2a", 0, 0, 0.3511], ["Sn", "2a", 0, 0, 0.5904], ["Sn", "4b", 0, 0.5, 0.2518]], "relaxed_in": "r²SCAN", "starting_structure": "a calculated one from the Open Quantum Materials Database"}, "values": {"filled_shells": {"Ba 5p": {"electrons_per_atom": 6.0, "centre_eV": -14.24, "lower_mark_eV": -14.3, "upper_mark_eV": -13.7}, "Cu 3d": {"electrons_per_atom": 9.7, "centre_eV": -3.47, "lower_mark_eV": -4.0, "upper_mark_eV": -2.7}, "Sn 5s": {"electrons_per_atom": 1.6, "centre_eV": -7.31, "lower_mark_eV": -9.9, "upper_mark_eV": -2.5}, "Sn 5p": {"electrons_per_atom": 2.9, "centre_eV": -3.0, "lower_mark_eV": -7.6, "upper_mark_eV": -0.8}}, "states_at_the_fermi_level_per_eV_per_atom": 0.25, "mean_states_per_eV_per_atom_in_ranges_from_the_fermi_level": {"−1.5 to 0 eV": 0.37, "−0.3 to 0 eV": 0.23, "0 to 0.3 eV": 0.27, "0 to 1.5 eV": 0.48}, "shares_at_the_fermi_level_percent": {"Sn 5p": 63, "Sn 5s": 12, "Ba 5d": 12, "Cu 3d": 5, "the rest": 8}, "states_at_the_fermi_level_per_eV_per_atom_of_its_element": {"Ba 5d": 0.15, "Cu 3d": 0.064, "Sn 5s": 0.052, "Sn 5p": 0.26}}, "ground_state": {"method": "r²SCAN", "program": "our DFT code", "energy_above_hull_meV_per_atom": 0, "magnetic_order": "none"}, "notes_on_the_results": {"notes": ["Within 1.5 eV of the Fermi level the density of states, per eV and atom and averaged over about 0.1 eV, is highest (0.79) at +0.95 eV. Within 1.5 eV of the Fermi level it is lowest (0.22) at −0.10 eV."]}, "run_times": {"this_property": ["Our DFT code, r²SCAN single point with density of states, 2 runs (5 atoms, 8×8×8 k-mesh, 15×15×15 k-mesh for the density of states): 69 to 82 s each on 4 vCPUs (AMD EPYC).", "Of these, the runs added for the analysis of the shells (methods run: r²SCAN) used 5.5 vCPU-minutes.", "Of these, the runs added for the analysis of the Fermi level (methods run: r²SCAN) used 4.6 vCPU-minutes.", "A calculation may also rest on runs that weren't added for it."]}}